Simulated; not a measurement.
{"formula": "MgCrRh2", "space_group": "Fm-3m", "property": "magnetic ground state among collinear orders", "method": {"name": "r²SCAN", "program": "dft", "known_error": "On metals of V to Ni other than oxides and halides in our tests, it told rightly whether a magnet has a net moment or is an antiferromagnet in 82 of 96, made strong magnets' net moments 14% too large on average, and gave moments to 13 of 22 that have no magnetic order. Its competing phases and elements may have used any of our builds. Put on one zero, their energies agreed within 0.13 meV per atom in nine of ten, but about one magnetic run in fifty ended in another state."}, "notes": ["The moments are spins alone, and a site's is that within a sphere whose radius is about 0.4 of its atom's shortest bond.", "r²SCAN puts the magnetic metals Cr, Fe and Co too low in energy beside many of their compounds, so one that has been made can seem unstable, most of all where that element is among its competing phases.", "Plain r²SCAN's moments in the antiferromagnetic metals that we tested were about right where the measured ones are large, but 1 to 2 μB too high where those are about 2 μB or less. Plain r²SCAN also gives moments, small or large, to many metals that have no magnetic order."], "caution": "Some of these results are doubtful; see the notes after them.", "structure": {"cell": {"a": 6.081}, "sites": [["Mg", "4a", 0, 0, 0], ["Cr", "4b", 0.5, 0.5, 0.5], ["Rh", "8c", 0.25, 0.25, 0.25]], "relaxed_in": "r²SCAN", "starting_structure": "a calculated one from the Alexandria database"}, "values": {"magnetic_order": "antiferromagnetic", "kind_of_order_is_decided_in_this_method": true, "net_moment_μB_per_formula_unit": 0.0, "site_moments_μB": {"Cr": [2.76, -2.76]}, "list_of_orders": [{"order": "the ground state's order (spins opposed in 2/3 of the Cr–Cr pairs at 4.30 Å and 1/3 at 6.09 Å)", "energy_meV_per_magnetic_atom": -112}, {"order": "spins opposed in half of the Cr–Cr pairs at 4.30 Å and all at 6.09 Å", "energy_meV_per_magnetic_atom": -89}, {"order": "spins opposed in 2/3 of the Cr–Cr pairs at 4.30 Å and none at 6.09 Å", "energy_meV_per_magnetic_atom": -76}, {"order": "parallel spins", "energy_meV_per_magnetic_atom": 0}]}, "ground_state": {"method": "r²SCAN", "program": "dft", "energy_above_hull_meV_per_atom": 22}, "notes_on_the_results": {"notes": ["By their coarse meshes of k-points, the list's energies can be several meV off.", "Spins are opposed in 2/3 of the Cr–Cr pairs at 4.30 Å and in 1/3 at 6.08 Å.", "This is the lowest state found from five collinear starts. The list's distances and energies, per Cr, are from rougher runs with fewer k-points, on the structure relaxed from parallel spins. With the two compared states relaxed and with the full k-points, this state lies 116 meV per Cr below parallel spins. The list leaves out the state without moments, which lies at +1184.", "In its magnetic order, a distortion strains the crystal by up to 0.2%, which is averaged out in the structure that is given."]}}